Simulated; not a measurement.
{"formula": "Y2NbCo2", "space_group": "Immm", "property": "electric field gradients and quadrupole couplings", "method": {"name": "r²SCAN", "program": "dft", "known_error": "In our tests on 74 crystals, none a known magnet or with a U, 83 quadrupole couplings lay typically 10% from the measured ones, but small ones can be far off, and in four salts with nearly degenerate d orbitals Fe's Mössbauer splittings were mostly 1.6 to 3 times too large."}, "notes": ["The gradients are for atoms at rest. Vzz is the tensor's principal value of largest size. A coupling is the size of eQVzz/h, for the isotope's tabulated quadrupole moment Q (Stone, IAEA, INDC(NDS)-0833, 2021).", "The gradients are those of the magnetic state, whose order, uneven filling of the orbitals or slight distortion can give a site a gradient or an asymmetry that the structure's symmetry forbids. Where it makes a site's atoms differ, the largest is given. An NQR line leaves out the hyperfine field of that order, which would split it.", "The remaining notes are on the crystal's structure and ground state.", "r²SCAN puts the magnetic metals Cr, Fe and Co too low in energy beside many of their compounds, so one that has been made can seem unstable, most of all where that element is among its competing phases.", "r²SCAN can give a metal moments that are too large, or that the real one lacks, and can choose the wrong order."], "caution": "Some of these results are doubtful; see the notes after them.", "values": {"sites": {"Y": {"Vzz_1e21_V_per_m2": 6.53, "asymmetry": 0.92}, "Nb": {"Vzz_1e21_V_per_m2": -6.66, "asymmetry": 0.56, "Vzz_axis": "along a", "isotope": "93Nb", "quadrupole_coupling_size_MHz": 51.5, "highest_NQR_line_MHz": 8.37}, "Co": {"Vzz_1e21_V_per_m2": 0.57, "asymmetry": 0.7, "isotope": "59Co", "quadrupole_coupling_size_MHz": 5.77, "highest_NQR_line_MHz": 1.17}}}, "structure": {"cell": {"a": 3.91, "b": 5.41, "c": 9.203}, "sites": [["Y", "4i", 0, 0, 0.2963], ["Nb", "2b", 0, 0.5, 0.5], ["Co", "4g", 0, 0.2822, 0]], "relaxed_in": "r²SCAN", "starting_structure": "a calculated one from the Alexandria database"}, "ground_state": {"method": "r²SCAN", "program": "dft", "energy_above_hull_meV_per_atom": 64, "magnetic_order": "antiferromagnetic"}, "notes_on_the_results": {"notes": ["By Löwdin's projections, Nb's d orbitals hold 4.56 electrons, and dxy + dx²−y² − (dxz + dyz)/2 − dz² is +0.03, with z along the axis of Vzz. These counts move charge from anions to cations, so they compare only between sites with like neighbours, and to about 0.03 electron. A positive imbalance makes Vzz more positive, but uneven p orbitals, which aren't counted, often outweigh it.", "At Y and Co, a coarser mesh of k-points may change the gradient by up to a quarter, or by 0.04 × 10²¹ V/m² where it is small.", "Where the asymmetry is near 1, Vzz's sign and axis say little."]}, "run_times": {"this_property": ["r²SCAN single point with electric field gradients, 2 runs (10 atoms, spin-polarised): 88 s (1,008 k-points) and 2.1 min (2,250 k-points) on 16 vCPUs (AMD EPYC).", "r²SCAN single point (10 atoms, 480 k-points, spin-polarised): 48 s on 16 vCPUs (AMD EPYC).", "Together these used 70 vCPU-minutes."]}}